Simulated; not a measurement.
{"material": "amorphous Al₀.₈Ti₀.₂O₁.₆ on GaN", "family": "amorphous insulators on GaN and silicon carbide", "design": {"channel": "GaN", "host": "Al", "guest": "Ti", "share": 0.2, "nitrogen": 0}, "what": "one periodic stack of amorphous Al₀.₈Ti₀.₂O₁.₆ and GaN(0001), with two interfaces", "formula": "Al40Ga120Ti10H18N120O89", "method": "Quenched from the melt with the learned potential PET-MAD, and partly relaxed in r²SCAN with the channel's inner planes held. The barriers use this stack's line-up, HSE06 edges for the channel, and dielectric-dependent PBE0 edges for the vibrating glass. The channel is two mirrored halves, whose backs are capped with hydrogen and face each other across a gap.", "check_against_measurements": {"summary": "Barriers for holes were compared with 18 photoemission values from three groups, mostly of simple oxides on GaN. A change of insulator within one group's values was 0.63 eV off, against 1.03 eV for predicting no change, but among the metal oxides alone it was hardly better than predicting no change. Barriers for electrons failed the same check (1.6 eV off, no better than no change), and oxynitrides, the interface's own dipole and the other properties are unchecked.", "properties": {"barrier for holes": {"bar": "missed, with an error in a change of 0.63 eV, where 0.5 was allowed and predicting no change gives 1.03", "least_change_taken_as_resolved": "0.65 eV"}}, "failed": {"barrier for electrons": "an error in a change of 1.63 eV, against a bar of 0.50 and 1.60 for predicting no change"}}, "known_limit": "Against 12 measured cases on GaN and SiC, ten of this method's conduction edges were within about 0.8 eV, as often high as low. MgO's was about 3 eV too low, and that of an oxide of Al and Ti 1.5 eV too high. So a change in the barrier for electrons between insulators was no better than predicting none.", "caveats": ["By our own rule, a cell is partly crystallised if its cations' strongest Bragg peak is over half a perfect crystal's. Glassy ones have 0.15 to 0.4 of it, and some lie between.", "The hybrid's gaps of these glasses can miss those of real films by about 2 eV either way. Silica's is 9.9 eV against a measured 8.9 (Afanas'ev and Stesmans, 2000), and MgO's barriers on GaN are 2.3 eV for holes and 0.1 for electrons, against a measured 1.2 and 2.8 (Supardan and colleagues, 2019)."], "why_null": "On GaN, this method put the conduction edge about 3 eV too low for MgO, and 1.5 eV too high for an oxide of Al and Ti, so it gives no barrier for electrons for insulators like those.", "against_photoemission": "This very pair wasn't compared. In the check's Al₀.₆₄Ti₀.₃₆O₁.₆₈ on GaN, the insulator's conduction edge over the channel's valence edge is 1.55 eV above one group's measured value, and the barrier for holes is 0.66 eV above one group's measured value. This design may miss by another amount.", "quench_ps": 14.1, "partly_crystallised": false, "strongest_bragg_peak_of_the_cations": 0.2, "barriers_ev": {"electrons": null, "holes": 1.243}, "r2scan_gap_at_one_k_point_ev": 2.246, "largest_force_left_ev_angstrom": 0.073, "structure_from_learned_potential": {"lattice_angstrom": [[9.567, 5.524, 0.0], [-9.567, 5.524, 0.0], [0.0, 0.0, 46.154]], "sites_fractional": [["Ga", 0.9976, 0.4912, 0.6087], ["Ga", 0.1657, 0.8362, 0.6104], ["Ga", 0.9972, 0.996, 0.6073], ["Ga", 0.1655, 0.3287, 0.6067], ["Ga", 0.3249, 0.6538, 0.6108], ["Ga", 0.3382, 0.1679, 0.6071], ["Ga", 0.4963, 0.4962, 0.6097], ["Ga", 0.6661, 0.8266, 0.6051], ["Ga", 0.5023, 0.0012, 0.6065], ["Ga", 0.6709, 0.3333, 0.6063], ["Ga", 0.838, 0.6674, 0.6068], ["Ga", 0.8273, 0.1596, 0.606], ["N", 0.1637, 0.6655, 0.5967], ["N", 0.3335, 0.9978, 0.5945], ["N", 0.1675, 0.1623, 0.5945], ["N", 0.331, 0.4953, 0.5936], ["N", 0.4935, 0.8256, 0.5958], ["N", 0.5031, 0.3345, 0.594], ["N", 0.6644, 0.6586, 0.5939], ["N", 0.8321, 0.9946, 0.5922], ["N", 0.6666, 0.1658, 0.5919], ["N", 0.8376, 0.5002, 0.594], ["N", 0.0043, 0.8358, 0.5931], ["N", 0.9976, 0.3274, 0.5932], ["Ga", 0.1665, 0.6669, 0.553], ["Ga", 0.3327, 0.9992, 0.5519], ["Ga", 0.1666, 0.1659, 0.5517], ["Ga", 0.3336, 0.4999, 0.5518], ["Ga", 0.4983, 0.8317, 0.5522], ["Ga", 0.5005, 0.3342, 0.5517], ["Ga", 0.666, 0.6646, 0.5516], ["Ga", 0.8338, 0.9996, 0.5507], ["Ga", 0.6669, 0.1668, 0.5506], ["Ga", 0.8344, 0.5002, 0.5516], ["Ga", 0.0012, 0.8341, 0.5514], ["Ga", 0.9997, 0.3329, 0.5514], ["N", 0.0, 0.5, 0.5378], ["N", 0.1667, 0.8333, 0.5378], ["N", 0.0, 0.0, 0.5378], ["N", 0.1667, 0.3333, 0.5378], ["N", 0.3333, 0.6667, 0.5378], ["N", 0.3333, 0.1667, 0.5378], ["N", 0.5, 0.5, 0.5378], ["N", 0.6667, 0.8333, 0.5378], ["N", 0.5, 0.0, 0.5378], ["N", 0.6667, 0.3333, 0.5378], ["N", 0.8333, 0.6667, 0.5378], ["N", 0.8333, 0.1667, 0.5378], ["Ga", 0.0, 0.5, 0.4954], ["Ga", 0.1667, 0.8333, 0.4954], ["Ga", 0.0, 0.0, 0.4954], ["Ga", 0.1667, 0.3333, 0.4954], ["Ga", 0.3333, 0.6667, 0.4954], ["Ga", 0.3333, 0.1667, 0.4954], ["Ga", 0.5, 0.5, 0.4954], ["Ga", 0.6667, 0.8333, 0.4954], ["Ga", 0.5, 0.0, 0.4954], ["Ga", 0.6667, 0.3333, 0.4954], ["Ga", 0.8333, 0.6667, 0.4954], ["Ga", 0.8333, 0.1667, 0.4954], ["N", 0.1667, 0.6667, 0.4815], ["N", 0.3333, 1.0, 0.4815], ["N", 0.1667, 0.1667, 0.4815], ["N", 0.3333, 0.5, 0.4815], ["N", 0.5, 0.8333, 0.4815], ["N", 0.5, 0.3333, 0.4815], ["N", 0.6667, 0.6667, 0.4815], ["N", 0.8333, 1.0, 0.4815], ["N", 0.6667, 0.1667, 0.4815], ["N", 0.8333, 0.5, 0.4815], ["N", 0.0, 0.8333, 0.4815], ["N", 1.0, 0.3333, 0.4815], ["Ga", 0.1667, 0.6667, 0.4391], ["Ga", 0.3333, 1.0, 0.4391], ["Ga", 0.1667, 0.1667, 0.4391], ["Ga", 0.3333, 0.5, 0.4391], ["Ga", 0.5, 0.8333, 0.4391], ["Ga", 0.5, 0.3333, 0.4391], ["Ga", 0.6667, 0.6667, 0.4391], ["Ga", 0.8333, 1.0, 0.4391], ["Ga", 0.6667, 0.1667, 0.4391], ["Ga", 0.8333, 0.5, 0.4391], ["Ga", 0.0, 0.8333, 0.4391], ["Ga", 1.0, 0.3333, 0.4391], ["N", 0.0, 0.5, 0.4252], ["N", 0.1667, 0.8333, 0.4252], ["N", 0.0, 0.0, 0.4252], ["N", 0.1667, 0.3333, 0.4252], ["N", 0.3333, 0.6667, 0.4252], ["N", 0.3333, 0.1667, 0.4252], ["N", 0.5, 0.5, 0.4252], ["N", 0.6667, 0.8333, 0.4252], ["N", 0.5, 0.0, 0.4252], ["N", 0.6667, 0.3333, 0.4252], ["N", 0.8333, 0.6667, 0.4252], ["N", 0.8333, 0.1667, 0.4252], ["Ga", 0.0, 0.5, 0.3828], ["Ga", 0.1667, 0.8333, 0.3828], ["Ga", 0.0, 0.0, 0.3828], ["Ga", 0.1667, 0.3333, 0.3828], ["Ga", 0.3333, 0.6667, 0.3828], ["Ga", 0.3333, 0.1667, 0.3828], ["Ga", 0.5, 0.5, 0.3828], ["Ga", 0.6667, 0.8333, 0.3828], ["Ga", 0.5, 0.0, 0.3828], ["Ga", 0.6667, 0.3333, 0.3828], ["Ga", 0.8333, 0.6667, 0.3828], ["Ga", 0.8333, 0.1667, 0.3828], ["N", 0.1667, 0.6667, 0.369], ["N", 0.3333, 1.0, 0.369], ["N", 0.1667, 0.1667, 0.369], ["N", 0.3333, 0.5, 0.369], ["N", 0.5, 0.8333, 0.369], ["N", 0.5, 0.3333, 0.369], ["N", 0.6667, 0.6667, 0.369], ["N", 0.8333, 1.0, 0.369], ["N", 0.6667, 0.1667, 0.369], ["N", 0.8333, 0.5, 0.369], ["N", 0.0, 0.8333, 0.369], ["N", 1.0, 0.3333, 0.369], ["H", 0.3333, 1.0, 0.3469], ["H", 0.1667, 0.1667, 0.3469], ["H", 0.3333, 0.5, 0.3469], ["H", 0.5, 0.8333, 0.3469], ["H", 0.6667, 0.6667, 0.3469], ["H", 0.6667, 0.1667, 0.3469], ["H", 0.8333, 0.5, 0.3469], ["H", 0.0, 0.8333, 0.3469], ["H", 1.0, 0.3333, 0.3469], ["Ga", 0.0002, 0.5124, 0.9987], ["Ga", 0.1703, 0.839, 0.0007], ["Ga", 0.0021, 0.0038, 0.0], ["Ga", 0.1674, 0.3377, 0.999], ["Ga", 0.3368, 0.671, 0.9996], ["Ga", 0.3351, 0.1718, 0.0009], ["Ga", 0.5016, 0.5068, 0.0007], ["Ga", 0.6675, 0.8344, 0.9985], ["Ga", 0.4963, 0.9993, 0.9983], ["Ga", 0.6656, 0.3428, 0.9994], ["Ga", 0.8369, 0.676, 0.0013], ["Ga", 0.8325, 0.1698, 0.0065], ["N", 0.1679, 0.6696, 0.0142], ["N", 0.337, 0.0055, 0.0145], ["N", 0.1658, 0.1711, 0.0141], ["N", 0.3293, 0.5018, 0.0141], ["N", 0.5047, 0.8378, 0.0136], ["N", 0.5001, 0.3387, 0.0144], ["N", 0.6715, 0.6747, 0.015], ["N", 0.8342, 0.0032, 0.0139], ["N", 0.6647, 0.1713, 0.0123], ["N", 0.8338, 0.5058, 0.0138], ["N", 0.005, 0.8407, 0.0147], ["N", 0.9991, 0.3412, 0.0122], ["Ga", 0.1673, 0.6671, 0.056], ["Ga", 0.3338, 0.0005, 0.0563], ["Ga", 0.1667, 0.1672, 0.0561], ["Ga", 0.3329, 0.5005, 0.056], ["Ga", 0.5008, 0.8337, 0.0557], ["Ga", 0.4998, 0.3342, 0.0563], ["Ga", 0.6673, 0.6678, 0.0565], ["Ga", 0.8332, 0.9982, 0.0567], ["Ga", 0.6641, 0.1669, 0.0563], ["Ga", 0.8337, 0.5009, 0.0561], ["Ga", 0.0011, 0.8343, 0.0565], ["Ga", 0.0022, 0.3365, 0.0563], ["N", 0.0, 0.5, 0.0701], ["N", 0.1667, 0.8333, 0.0701], ["N", 0.0, 0.0, 0.0701], ["N", 0.1667, 0.3333, 0.0701], ["N", 0.3333, 0.6667, 0.0701], ["N", 0.3333, 0.1667, 0.0701], ["N", 0.5, 0.5, 0.0701], ["N", 0.6667, 0.8333, 0.0701], ["N", 0.5, 0.0, 0.0701], ["N", 0.6667, 0.3333, 0.0701], ["N", 0.8333, 0.6667, 0.0701], ["N", 0.8333, 0.1667, 0.0701], ["Ga", 0.0, 0.5, 0.1125], ["Ga", 0.1667, 0.8333, 0.1125], ["Ga", 0.0, 0.0, 0.1125], ["Ga", 0.1667, 0.3333, 0.1125], ["Ga", 0.3333, 0.6667, 0.1125], ["Ga", 0.3333, 0.1667, 0.1125], ["Ga", 0.5, 0.5, 0.1125], ["Ga", 0.6667, 0.8333, 0.1125], ["Ga", 0.5, 0.0, 0.1125], ["Ga", 0.6667, 0.3333, 0.1125], ["Ga", 0.8333, 0.6667, 0.1125], ["Ga", 0.8333, 0.1667, 0.1125], ["N", 0.1667, 0.6667, 0.1264], ["N", 0.3333, 1.0, 0.1264], ["N", 0.1667, 0.1667, 0.1264], ["N", 0.3333, 0.5, 0.1264], ["N", 0.5, 0.8333, 0.1264], ["N", 0.5, 0.3333, 0.1264], ["N", 0.6667, 0.6667, 0.1264], ["N", 0.8333, 1.0, 0.1264], ["N", 0.6667, 0.1667, 0.1264], ["N", 0.8333, 0.5, 0.1264], ["N", 0.0, 0.8333, 0.1264], ["N", 1.0, 0.3333, 0.1264], ["Ga", 0.1667, 0.6667, 0.1688], ["Ga", 0.3333, 1.0, 0.1688], ["Ga", 0.1667, 0.1667, 0.1688], ["Ga", 0.3333, 0.5, 0.1688], ["Ga", 0.5, 0.8333, 0.1688], ["Ga", 0.5, 0.3333, 0.1688], ["Ga", 0.6667, 0.6667, 0.1688], ["Ga", 0.8333, 1.0, 0.1688], ["Ga", 0.6667, 0.1667, 0.1688], ["Ga", 0.8333, 0.5, 0.1688], ["Ga", 0.0, 0.8333, 0.1688], ["Ga", 1.0, 0.3333, 0.1688], ["N", 0.0, 0.5, 0.1827], ["N", 0.1667, 0.8333, 0.1827], ["N", 0.0, 0.0, 0.1827], ["N", 0.1667, 0.3333, 0.1827], ["N", 0.3333, 0.6667, 0.1827], ["N", 0.3333, 0.1667, 0.1827], ["N", 0.5, 0.5, 0.1827], ["N", 0.6667, 0.8333, 0.1827], ["N", 0.5, 0.0, 0.1827], ["N", 0.6667, 0.3333, 0.1827], ["N", 0.8333, 0.6667, 0.1827], ["N", 0.8333, 0.1667, 0.1827], ["Ga", 0.0, 0.5, 0.2251], ["Ga", 0.1667, 0.8333, 0.2251], ["Ga", 0.0, 0.0, 0.2251], ["Ga", 0.1667, 0.3333, 0.2251], ["Ga", 0.3333, 0.6667, 0.2251], ["Ga", 0.3333, 0.1667, 0.2251], ["Ga", 0.5, 0.5, 0.2251], ["Ga", 0.6667, 0.8333, 0.2251], ["Ga", 0.5, 0.0, 0.2251], ["Ga", 0.6667, 0.3333, 0.2251], ["Ga", 0.8333, 0.6667, 0.2251], ["Ga", 0.8333, 0.1667, 0.2251], ["N", 0.1667, 0.6667, 0.239], ["N", 0.3333, 1.0, 0.239], ["N", 0.1667, 0.1667, 0.239], ["N", 0.3333, 0.5, 0.239], ["N", 0.5, 0.8333, 0.239], ["N", 0.5, 0.3333, 0.239], ["N", 0.6667, 0.6667, 0.239], ["N", 0.8333, 1.0, 0.239], ["N", 0.6667, 0.1667, 0.239], ["N", 0.8333, 0.5, 0.239], ["N", 0.0, 0.8333, 0.239], ["N", 1.0, 0.3333, 0.239], ["H", 0.3333, 1.0, 0.2611], ["H", 0.1667, 0.1667, 0.2611], ["H", 0.3333, 0.5, 0.2611], ["H", 0.5, 0.8333, 0.2611], ["H", 0.6667, 0.6667, 0.2611], ["H", 0.6667, 0.1667, 0.2611], ["H", 0.8333, 0.5, 0.2611], ["H", 0.0, 0.8333, 0.2611], ["H", 1.0, 0.3333, 0.2611], ["Al", 0.0501, 0.7506, 0.6793], ["O", 0.7938, 0.7751, 0.696], ["O", 0.6891, 0.8679, 0.9581], ["O", 0.28, 0.6764, 0.756], ["O", 0.264, 0.0734, 0.8098], ["O", 0.6721, 0.381, 0.9607], ["O", 0.5289, 0.0578, 0.7899], ["O", 0.3435, 0.7085, 0.9609], ["Al", 0.1758, 0.5773, 0.8799], ["O", 0.5802, 0.9513, 0.9064], ["Al", 0.1901, 0.6841, 0.9415], ["Ti", 0.3841, 0.8668, 0.7676], ["O", 0.6204, 0.4626, 0.7413], ["Ti", 0.8667, 0.5773, 0.9354], ["O", 0.0695, 0.9087, 0.6966], ["Al", 0.5432, 0.5846, 0.9291], ["O", 0.0238, 0.7779, 0.8108], ["O", 0.4632, 0.8105, 0.6757], ["O", 0.7133, 0.9969, 0.6949], ["O", 0.1297, 0.9243, 0.8684], ["O", 0.197, 0.7571, 0.7021], ["O", 0.4891, 0.1397, 0.9091], ["Ti", 0.101, 0.9281, 0.7797], ["Al", 0.2892, 0.2525, 0.7845], ["O", 0.6077, 0.8715, 0.771], ["Al", 0.0231, 0.7458, 0.8733], ["O", 0.9219, 0.2717, 0.9111], ["Ti", 0.6213, 0.311, 0.7277], ["O", 0.9304, 0.5802, 0.6874], ["O", 0.9942, 0.0062, 0.9596], ["Al", 0.166, 0.1507, 0.9446], ["O", 0.9836, 0.8231, 0.7531], ["Al", 0.9187, 0.8613, 0.7217], ["O", 0.4888, 0.9869, 0.9585], ["O", 0.9887, 0.5135, 0.7435], ["O", 0.1661, 0.8681, 0.6504], ["O", 0.4543, 0.1831, 0.7382], ["O", 0.7327, 0.1031, 0.7412], ["O", 0.127, 0.2115, 0.911], ["O", 0.339, 0.3577, 0.7509], ["Al", 0.8221, 0.9525, 0.7786], ["O", 0.5371, 0.5786, 0.7724], ["O", 0.1905, 0.8392, 0.9613], ["O", 0.3872, 0.0325, 0.6864], ["O", 0.5462, 0.0399, 0.6456], ["O", 0.685, 0.3259, 0.646], ["O", 0.2789, 0.5825, 0.6485], ["O", 0.8618, 0.7136, 0.8576], ["O", 0.7278, 0.6854, 0.9187], ["O", 0.9809, 0.2455, 0.6919], ["Al", 0.5184, 0.8497, 0.9414], ["Al", 0.7046, 0.1439, 0.7757], ["O", 0.1764, 0.2831, 0.8096], ["O", 0.4214, 0.4649, 0.7001], ["O", 0.4442, 0.108, 0.8476], ["Al", 0.842, 0.8536, 0.9413], ["O", 0.4708, 0.9107, 0.7308], ["O", 0.8333, 0.1157, 0.7939], ["Al", 0.4877, 0.523, 0.7361], ["O", 0.1916, 0.1086, 0.7592], ["Ti", 0.1542, 0.6057, 0.7276], ["Al", 0.9141, 0.2522, 0.8742], ["Al", 0.123, 0.4362, 0.6664], ["O", 0.7357, 0.3148, 0.7677], ["O", 0.2162, 0.5202, 0.6993], ["Ti", 0.5682, 0.0773, 0.8776], ["Al", 0.8317, 0.421, 0.6707], ["Al", 0.401, 0.7788, 0.8351], ["O", 0.5085, 0.5618, 0.9649], ["O", 0.1276, 0.2963, 0.6465], ["O", 0.9796, 0.4408, 0.6487], ["O", 0.8599, 0.7137, 0.9619], ["Al", 0.9885, 0.1528, 0.8125], ["Al", 0.1035, 0.6722, 0.8176], ["Ti", 0.318, 0.9801, 0.9345], ["Al", 0.9714, 0.1505, 0.6606], ["O", 0.8685, 0.7049, 0.645], ["O", 0.008, 0.5574, 0.9587], ["Al", 0.41, 0.3389, 0.6743], ["O", 0.7983, 0.5635, 0.788], ["O", 0.2114, 0.1685, 0.8633], ["Al", 0.6124, 0.4771, 0.7855], ["Al", 0.087, 0.3424, 0.9252], ["O", 0.3673, 0.1801, 0.6474], ["Al", 0.5158, 0.7956, 0.8849], ["O", 0.8107, 0.1156, 0.6449], ["O", 0.9093, 0.9214, 0.9021], ["O", 0.5312, 0.9199, 0.8541], ["O", 0.7366, 0.201, 0.8667], ["O", 0.9929, 0.0142, 0.7951], ["Ti", 0.5815, 0.3254, 0.9247], ["Al", 0.8245, 0.8199, 0.6609], ["Ti", 0.1977, 0.3191, 0.8507], ["O", 0.9736, 0.9965, 0.6491], ["Al", 0.5865, 0.7289, 0.7906], ["O", 0.9707, 0.1632, 0.8498], ["O", 0.4736, 0.6858, 0.8194], ["O", 0.4897, 0.7023, 0.9178], ["Al", 0.5258, 0.5923, 0.8433], ["O", 0.1455, 0.305, 0.9595], ["O", 0.1625, 0.5343, 0.9174], ["O", 0.6777, 0.8282, 0.6455], ["O", 0.4624, 0.4817, 0.6489], ["O", 0.3466, 0.6824, 0.8679], ["O", 0.2882, 0.8285, 0.9146], ["Al", 0.6366, 0.9549, 0.6608], ["Al", 0.5265, 0.1763, 0.6644], ["Al", 0.6395, 0.8988, 0.7301], ["O", 0.3204, 0.1624, 0.9616], ["O", 0.5225, 0.6969, 0.719], ["O", 0.0075, 0.5084, 0.8035], ["O", 0.3719, 0.4479, 0.8545], ["O", 0.9933, 0.6903, 0.91], ["O", 0.2591, 0.1888, 0.6939], ["Al", 0.2627, 0.056, 0.8479], ["O", 0.4717, 0.3036, 0.7956], ["Al", 0.7811, 0.7647, 0.8841], ["O", 0.6231, 0.731, 0.8683], ["Al", 0.3056, 0.2041, 0.7309], ["Ti", 0.4146, 0.6156, 0.6827], ["Al", 0.8899, 0.4784, 0.7759], ["Al", 0.3788, 0.8794, 0.6979], ["Al", 0.4516, 0.1409, 0.8084], ["O", 0.0976, 0.4051, 0.866], ["O", 0.7562, 0.2901, 0.6991], ["O", 0.0955, 0.6527, 0.8575], ["Al", 0.8265, 0.6901, 0.8167], ["Al", 0.228, 0.0283, 0.6755], ["O", 0.2541, 0.9075, 0.7645], ["O", 0.7531, 0.4418, 0.9094], ["O", 0.5457, 0.3141, 0.6893], ["O", 0.6358, 0.5554, 0.8236], ["Al", 0.814, 0.1724, 0.7083], ["O", 0.7618, 0.801, 0.8016], ["O", 0.1891, 0.0269, 0.9201], ["O", 0.4936, 0.4163, 0.9155], ["O", 0.2866, 0.7844, 0.811], ["Al", 0.0926, 0.0488, 0.8917], ["O", 0.8227, 0.9277, 0.7409]]}, "structure_after_r2scan": {"lattice_angstrom": [[9.567, 5.524, 0.0], [-9.567, 5.524, 0.0], [0.0, 0.0, 46.154]], "sites_fractional": [["Ga", 0.9957, 0.4896, 0.6085], ["Ga", 0.1649, 0.8349, 0.6102], ["Ga", 0.9958, 0.9951, 0.6077], ["Ga", 0.164, 0.3273, 0.6071], ["Ga", 0.3248, 0.6533, 0.61], ["Ga", 0.3368, 0.1657, 0.6074], ["Ga", 0.494, 0.4931, 0.61], ["Ga", 0.6655, 0.8258, 0.6052], ["Ga", 0.5014, 0.9996, 0.6066], ["Ga", 0.669, 0.331, 0.6069], ["Ga", 0.8378, 0.6667, 0.6076], ["Ga", 0.8264, 0.158, 0.6068], ["N", 0.1621, 0.664, 0.5964], ["N", 0.3328, 0.9965, 0.5945], ["N", 0.1664, 0.1611, 0.5948], ["N", 0.33, 0.4932, 0.5935], ["N", 0.4936, 0.825, 0.5955], ["N", 0.5018, 0.3323, 0.5941], ["N", 0.6639, 0.6571, 0.5944], ["N", 0.8314, 0.9939, 0.5923], ["N", 0.6662, 0.1645, 0.5922], ["N", 0.8355, 0.4989, 0.5944], ["N", 0.0027, 0.8348, 0.5933], ["N", 0.9963, 0.3259, 0.5934], ["Ga", 0.1661, 0.6668, 0.5529], ["Ga", 0.3327, 0.9992, 0.552], ["Ga", 0.1665, 0.1659, 0.5519], ["Ga", 0.3334, 0.4994, 0.5518], ["Ga", 0.4983, 0.8317, 0.5522], ["Ga", 0.5004, 0.334, 0.5519], ["Ga", 0.666, 0.6642, 0.552], ["Ga", 0.8338, 0.9998, 0.5509], ["Ga", 0.6671, 0.1668, 0.5509], ["Ga", 0.834, 0.5001, 0.5518], ["Ga", 0.0009, 0.8341, 0.5516], ["Ga", 0.9995, 0.3325, 0.5515], ["N", 0.0, 0.5, 0.5378], ["N", 0.1667, 0.8333, 0.5378], ["N", 0.0, 0.0, 0.5378], ["N", 0.1667, 0.3333, 0.5378], ["N", 0.3333, 0.6667, 0.5378], ["N", 0.3333, 0.1667, 0.5378], ["N", 0.5, 0.5, 0.5378], ["N", 0.6667, 0.8333, 0.5378], ["N", 0.5, 0.0, 0.5378], ["N", 0.6667, 0.3333, 0.5378], ["N", 0.8333, 0.6667, 0.5378], ["N", 0.8333, 0.1667, 0.5378], ["Ga", 0.0, 0.5, 0.4954], ["Ga", 0.1667, 0.8333, 0.4954], ["Ga", 0.0, 0.0, 0.4954], ["Ga", 0.1667, 0.3333, 0.4954], ["Ga", 0.3333, 0.6667, 0.4954], ["Ga", 0.3333, 0.1667, 0.4954], ["Ga", 0.5, 0.5, 0.4954], ["Ga", 0.6667, 0.8333, 0.4954], ["Ga", 0.5, 0.0, 0.4954], ["Ga", 0.6667, 0.3333, 0.4954], ["Ga", 0.8333, 0.6667, 0.4954], ["Ga", 0.8333, 0.1667, 0.4954], ["N", 0.1667, 0.6667, 0.4815], ["N", 0.3333, 1.0, 0.4815], ["N", 0.1667, 0.1667, 0.4815], ["N", 0.3333, 0.5, 0.4815], ["N", 0.5, 0.8333, 0.4815], ["N", 0.5, 0.3333, 0.4815], ["N", 0.6667, 0.6667, 0.4815], ["N", 0.8333, 1.0, 0.4815], ["N", 0.6667, 0.1667, 0.4815], ["N", 0.8333, 0.5, 0.4815], ["N", 0.0, 0.8333, 0.4815], ["N", 1.0, 0.3333, 0.4815], ["Ga", 0.1667, 0.6667, 0.4391], ["Ga", 0.3333, 1.0, 0.4391], ["Ga", 0.1667, 0.1667, 0.4391], ["Ga", 0.3333, 0.5, 0.4391], ["Ga", 0.5, 0.8333, 0.4391], ["Ga", 0.5, 0.3333, 0.4391], ["Ga", 0.6667, 0.6667, 0.4391], ["Ga", 0.8333, 1.0, 0.4391], ["Ga", 0.6667, 0.1667, 0.4391], ["Ga", 0.8333, 0.5, 0.4391], ["Ga", 0.0, 0.8333, 0.4391], ["Ga", 1.0, 0.3333, 0.4391], ["N", 0.0, 0.5, 0.4252], ["N", 0.1667, 0.8333, 0.4252], ["N", 0.0, 0.0, 0.4252], ["N", 0.1667, 0.3333, 0.4252], ["N", 0.3333, 0.6667, 0.4252], ["N", 0.3333, 0.1667, 0.4252], ["N", 0.5, 0.5, 0.4252], ["N", 0.6667, 0.8333, 0.4252], ["N", 0.5, 0.0, 0.4252], ["N", 0.6667, 0.3333, 0.4252], ["N", 0.8333, 0.6667, 0.4252], ["N", 0.8333, 0.1667, 0.4252], ["Ga", 0.0, 0.5, 0.3828], ["Ga", 0.1667, 0.8333, 0.3828], ["Ga", 0.0, 0.0, 0.3828], ["Ga", 0.1667, 0.3333, 0.3828], ["Ga", 0.3333, 0.6667, 0.3828], ["Ga", 0.3333, 0.1667, 0.3828], ["Ga", 0.5, 0.5, 0.3828], ["Ga", 0.6667, 0.8333, 0.3828], ["Ga", 0.5, 0.0, 0.3828], ["Ga", 0.6667, 0.3333, 0.3828], ["Ga", 0.8333, 0.6667, 0.3828], ["Ga", 0.8333, 0.1667, 0.3828], ["N", 0.1667, 0.6667, 0.369], ["N", 0.3333, 1.0, 0.369], ["N", 0.1667, 0.1667, 0.369], ["N", 0.3333, 0.5, 0.369], ["N", 0.5, 0.8333, 0.369], ["N", 0.5, 0.3333, 0.369], ["N", 0.6667, 0.6667, 0.369], ["N", 0.8333, 1.0, 0.369], ["N", 0.6667, 0.1667, 0.369], ["N", 0.8333, 0.5, 0.369], ["N", 0.0, 0.8333, 0.369], ["N", 1.0, 0.3333, 0.369], ["H", 0.3333, 1.0, 0.3469], ["H", 0.1667, 0.1667, 0.3469], ["H", 0.3333, 0.5, 0.3469], ["H", 0.5, 0.8333, 0.3469], ["H", 0.6667, 0.6667, 0.3469], ["H", 0.6667, 0.1667, 0.3469], ["H", 0.8333, 0.5, 0.3469], ["H", 0.0, 0.8333, 0.3469], ["H", 1.0, 0.3333, 0.3469], ["Ga", 0.0006, 0.5113, 0.9989], ["Ga", 0.1704, 0.838, 0.0005], ["Ga", 0.0022, 0.0029, 0.9999], ["Ga", 0.1681, 0.3361, 0.9988], ["Ga", 0.336, 0.6701, 0.9997], ["Ga", 0.3352, 0.1703, 0.0009], ["Ga", 0.5015, 0.5061, 0.0009], ["Ga", 0.668, 0.8342, 0.9987], ["Ga", 0.4969, 0.9984, 0.9983], ["Ga", 0.6665, 0.3432, 0.9989], ["Ga", 0.8371, 0.6752, 0.0013], ["Ga", 0.8333, 0.1697, 0.0056], ["N", 0.1681, 0.6694, 0.0143], ["N", 0.3372, 0.0042, 0.0144], ["N", 0.1661, 0.17, 0.0141], ["N", 0.3296, 0.5012, 0.0141], ["N", 0.5047, 0.837, 0.0136], ["N", 0.5008, 0.3378, 0.0142], ["N", 0.6716, 0.6741, 0.0149], ["N", 0.8346, 0.0032, 0.0138], ["N", 0.6654, 0.1714, 0.012], ["N", 0.8341, 0.5053, 0.0138], ["N", 0.0055, 0.8401, 0.0146], ["N", 0.0002, 0.3405, 0.0122], ["Ga", 0.1672, 0.6672, 0.056], ["Ga", 0.3337, 0.0003, 0.0561], ["Ga", 0.1667, 0.1671, 0.056], ["Ga", 0.3327, 0.5003, 0.056], ["Ga", 0.5007, 0.8336, 0.0557], ["Ga", 0.4999, 0.334, 0.0561], ["Ga", 0.6674, 0.6678, 0.0564], ["Ga", 0.8332, 0.9983, 0.0566], ["Ga", 0.6642, 0.167, 0.056], ["Ga", 0.8336, 0.5008, 0.056], ["Ga", 0.0012, 0.8342, 0.0564], ["Ga", 0.0022, 0.3364, 0.0561], ["N", 0.0, 0.5, 0.0701], ["N", 0.1667, 0.8333, 0.0701], ["N", 0.0, 0.0, 0.0701], ["N", 0.1667, 0.3333, 0.0701], ["N", 0.3333, 0.6667, 0.0701], ["N", 0.3333, 0.1667, 0.0701], ["N", 0.5, 0.5, 0.0701], ["N", 0.6667, 0.8333, 0.0701], ["N", 0.5, 0.0, 0.0701], ["N", 0.6667, 0.3333, 0.0701], ["N", 0.8333, 0.6667, 0.0701], ["N", 0.8333, 0.1667, 0.0701], ["Ga", 0.0, 0.5, 0.1125], ["Ga", 0.1667, 0.8333, 0.1125], ["Ga", 0.0, 0.0, 0.1125], ["Ga", 0.1667, 0.3333, 0.1125], ["Ga", 0.3333, 0.6667, 0.1125], ["Ga", 0.3333, 0.1667, 0.1125], ["Ga", 0.5, 0.5, 0.1125], ["Ga", 0.6667, 0.8333, 0.1125], ["Ga", 0.5, 0.0, 0.1125], ["Ga", 0.6667, 0.3333, 0.1125], ["Ga", 0.8333, 0.6667, 0.1125], ["Ga", 0.8333, 0.1667, 0.1125], ["N", 0.1667, 0.6667, 0.1264], ["N", 0.3333, 1.0, 0.1264], ["N", 0.1667, 0.1667, 0.1264], ["N", 0.3333, 0.5, 0.1264], ["N", 0.5, 0.8333, 0.1264], ["N", 0.5, 0.3333, 0.1264], ["N", 0.6667, 0.6667, 0.1264], ["N", 0.8333, 1.0, 0.1264], ["N", 0.6667, 0.1667, 0.1264], ["N", 0.8333, 0.5, 0.1264], ["N", 0.0, 0.8333, 0.1264], ["N", 1.0, 0.3333, 0.1264], ["Ga", 0.1667, 0.6667, 0.1688], ["Ga", 0.3333, 1.0, 0.1688], ["Ga", 0.1667, 0.1667, 0.1688], ["Ga", 0.3333, 0.5, 0.1688], ["Ga", 0.5, 0.8333, 0.1688], ["Ga", 0.5, 0.3333, 0.1688], ["Ga", 0.6667, 0.6667, 0.1688], ["Ga", 0.8333, 1.0, 0.1688], ["Ga", 0.6667, 0.1667, 0.1688], ["Ga", 0.8333, 0.5, 0.1688], ["Ga", 0.0, 0.8333, 0.1688], ["Ga", 1.0, 0.3333, 0.1688], ["N", 0.0, 0.5, 0.1827], ["N", 0.1667, 0.8333, 0.1827], ["N", 0.0, 0.0, 0.1827], ["N", 0.1667, 0.3333, 0.1827], ["N", 0.3333, 0.6667, 0.1827], ["N", 0.3333, 0.1667, 0.1827], ["N", 0.5, 0.5, 0.1827], ["N", 0.6667, 0.8333, 0.1827], ["N", 0.5, 0.0, 0.1827], ["N", 0.6667, 0.3333, 0.1827], ["N", 0.8333, 0.6667, 0.1827], ["N", 0.8333, 0.1667, 0.1827], ["Ga", 0.0, 0.5, 0.2251], ["Ga", 0.1667, 0.8333, 0.2251], ["Ga", 0.0, 0.0, 0.2251], ["Ga", 0.1667, 0.3333, 0.2251], ["Ga", 0.3333, 0.6667, 0.2251], ["Ga", 0.3333, 0.1667, 0.2251], ["Ga", 0.5, 0.5, 0.2251], ["Ga", 0.6667, 0.8333, 0.2251], ["Ga", 0.5, 0.0, 0.2251], ["Ga", 0.6667, 0.3333, 0.2251], ["Ga", 0.8333, 0.6667, 0.2251], ["Ga", 0.8333, 0.1667, 0.2251], ["N", 0.1667, 0.6667, 0.239], ["N", 0.3333, 1.0, 0.239], ["N", 0.1667, 0.1667, 0.239], ["N", 0.3333, 0.5, 0.239], ["N", 0.5, 0.8333, 0.239], ["N", 0.5, 0.3333, 0.239], ["N", 0.6667, 0.6667, 0.239], ["N", 0.8333, 1.0, 0.239], ["N", 0.6667, 0.1667, 0.239], ["N", 0.8333, 0.5, 0.239], ["N", 0.0, 0.8333, 0.239], ["N", 1.0, 0.3333, 0.239], ["H", 0.3333, 1.0, 0.2611], ["H", 0.1667, 0.1667, 0.2611], ["H", 0.3333, 0.5, 0.2611], ["H", 0.5, 0.8333, 0.2611], ["H", 0.6667, 0.6667, 0.2611], ["H", 0.6667, 0.1667, 0.2611], ["H", 0.8333, 0.5, 0.2611], ["H", 0.0, 0.8333, 0.2611], ["H", 1.0, 0.3333, 0.2611], ["Al", 0.0339, 0.7411, 0.6777], ["O", 0.7837, 0.7661, 0.6961], ["O", 0.6865, 0.861, 0.9581], ["O", 0.2637, 0.6621, 0.7548], ["O", 0.2553, 0.059, 0.8101], ["O", 0.6774, 0.3823, 0.9598], ["O", 0.5186, 0.0434, 0.7904], ["O", 0.3398, 0.7026, 0.9609], ["Al", 0.1676, 0.5645, 0.8798], ["O", 0.5751, 0.9424, 0.9066], ["Al", 0.1856, 0.6783, 0.9413], ["Ti", 0.3717, 0.8497, 0.7678], ["O", 0.6093, 0.4491, 0.7418], ["Ti", 0.8623, 0.57, 0.9359], ["O", 0.0583, 0.8988, 0.6962], ["Al", 0.5404, 0.5768, 0.929], ["O", 0.0144, 0.764, 0.8109], ["O", 0.4563, 0.8019, 0.6764], ["O", 0.7014, 0.9846, 0.6959], ["O", 0.1225, 0.9112, 0.8687], ["O", 0.1861, 0.7487, 0.7014], ["O", 0.4898, 0.1341, 0.9093], ["Ti", 0.091, 0.9142, 0.78], ["Al", 0.2774, 0.2369, 0.7853], ["O", 0.5939, 0.8555, 0.7717], ["Al", 0.016, 0.7329, 0.8736], ["O", 0.916, 0.2598, 0.9126], ["Ti", 0.6115, 0.2982, 0.7284], ["O", 0.9229, 0.57, 0.6879], ["O", 0.9932, 0.0007, 0.9595], ["Al", 0.1643, 0.1444, 0.9443], ["O", 0.9744, 0.8107, 0.7529], ["Al", 0.9085, 0.8504, 0.722], ["O", 0.4861, 0.9803, 0.9586], ["O", 0.9731, 0.5029, 0.7433], ["O", 0.1608, 0.8632, 0.6501], ["O", 0.4437, 0.1706, 0.7386], ["O", 0.7208, 0.0893, 0.7424], ["O", 0.1241, 0.2045, 0.9107], ["O", 0.3278, 0.3432, 0.7516], ["Al", 0.8141, 0.9392, 0.7795], ["O", 0.5259, 0.5638, 0.7733], ["O", 0.1884, 0.8341, 0.9612], ["O", 0.381, 0.0229, 0.6867], ["O", 0.5415, 0.033, 0.6459], ["O", 0.6797, 0.3198, 0.6465], ["O", 0.2784, 0.5835, 0.6474], ["O", 0.8549, 0.7021, 0.8581], ["O", 0.7245, 0.6775, 0.9189], ["O", 0.9704, 0.2231, 0.6949], ["Al", 0.5148, 0.8418, 0.9417], ["Al", 0.6947, 0.1308, 0.7769], ["O", 0.1661, 0.2679, 0.8108], ["O", 0.4134, 0.4541, 0.7007], ["O", 0.4369, 0.0949, 0.8479], ["Al", 0.84, 0.8478, 0.9414], ["O", 0.46, 0.8982, 0.7312], ["O", 0.8228, 0.1004, 0.7951], ["Al", 0.4764, 0.5075, 0.7371], ["O", 0.1813, 0.0941, 0.7596], ["Ti", 0.1371, 0.5954, 0.7266], ["Al", 0.9075, 0.2381, 0.8757], ["Al", 0.1268, 0.4449, 0.6642], ["O", 0.7258, 0.3011, 0.7687], ["O", 0.2093, 0.5144, 0.6985], ["Ti", 0.5624, 0.0666, 0.8777], ["Al", 0.8251, 0.4097, 0.6715], ["Al", 0.3935, 0.7664, 0.8354], ["O", 0.5065, 0.551, 0.9646], ["O", 0.1214, 0.2955, 0.647], ["O", 0.9754, 0.4382, 0.6485], ["O", 0.8581, 0.7093, 0.9619], ["Al", 0.9781, 0.1371, 0.814], ["Al", 0.0944, 0.6587, 0.8177], ["Ti", 0.3174, 0.9752, 0.9345], ["Al", 0.968, 0.148, 0.662], ["O", 0.8733, 0.7073, 0.6461], ["O", 0.0058, 0.5526, 0.9589], ["Al", 0.404, 0.3302, 0.6746], ["O", 0.7873, 0.5499, 0.7884], ["O", 0.2074, 0.1562, 0.8635], ["Al", 0.6015, 0.463, 0.7867], ["Al", 0.0841, 0.3349, 0.9254], ["O", 0.364, 0.1735, 0.6476], ["Al", 0.5092, 0.786, 0.8852], ["O", 0.8076, 0.1131, 0.6457], ["O", 0.9056, 0.9129, 0.9023], ["O", 0.524, 0.908, 0.8543], ["O", 0.732, 0.1903, 0.8672], ["O", 0.9838, 0.0008, 0.796], ["Ti", 0.5834, 0.3213, 0.9238], ["Al", 0.8219, 0.8193, 0.6614], ["Ti", 0.1905, 0.3062, 0.8518], ["O", 0.9696, 0.9945, 0.6492], ["Al", 0.5766, 0.7148, 0.7912], ["O", 0.9627, 0.1469, 0.8514], ["O", 0.4656, 0.6721, 0.8204], ["O", 0.4852, 0.6938, 0.9181], ["Al", 0.5183, 0.5802, 0.8444], ["O", 0.1448, 0.2993, 0.9595], ["O", 0.157, 0.5262, 0.9174], ["O", 0.6753, 0.8252, 0.6455], ["O", 0.4558, 0.4719, 0.6491], ["O", 0.339, 0.6716, 0.8685], ["O", 0.2863, 0.8233, 0.9147], ["Al", 0.629, 0.9465, 0.6616], ["Al", 0.5211, 0.1683, 0.6651], ["Al", 0.6302, 0.8898, 0.7314], ["O", 0.3175, 0.1557, 0.9617], ["O", 0.5111, 0.684, 0.7201], ["O", 0.9981, 0.4956, 0.8034], ["O", 0.3636, 0.4369, 0.8557], ["O", 0.9921, 0.6817, 0.9105], ["O", 0.2529, 0.1787, 0.6941], ["Al", 0.2554, 0.0415, 0.8482], ["O", 0.4608, 0.29, 0.7962], ["Al", 0.7762, 0.7562, 0.8844], ["O", 0.6173, 0.7212, 0.8689], ["Al", 0.2947, 0.1911, 0.7313], ["Ti", 0.4086, 0.6079, 0.6846], ["Al", 0.8791, 0.4658, 0.7762], ["Al", 0.3687, 0.8682, 0.6983], ["Al", 0.443, 0.1277, 0.8087], ["O", 0.0879, 0.3915, 0.8665], ["O", 0.7479, 0.2767, 0.6994], ["O", 0.0868, 0.6391, 0.8576], ["Al", 0.8175, 0.6762, 0.8172], ["Al", 0.2216, 0.0185, 0.6759], ["O", 0.2432, 0.893, 0.7652], ["O", 0.7525, 0.4389, 0.9083], ["O", 0.539, 0.3049, 0.69], ["O", 0.6268, 0.5418, 0.8246], ["Al", 0.8044, 0.1584, 0.7097], ["O", 0.7522, 0.7867, 0.802], ["O", 0.1881, 0.0214, 0.9199], ["O", 0.4921, 0.4092, 0.9149], ["O", 0.2779, 0.7683, 0.8111], ["Al", 0.0882, 0.0388, 0.8917], ["O", 0.8121, 0.9147, 0.7418]]}, "definitions": "The barrier for holes is the channel's valence edge less the insulator's, and that for electrons is the insulator's conduction edge less the channel's. By our own rule, the glass's valence edge passes over one filled level for every 20 anions, which in oxides usually puts it 0.2 to 0.7 eV under the highest, and with nitrogen can put it further. Its conduction edge passes over up to as many empty levels that are spread over fewer than ten atoms.", "run_times": ["r²SCAN and HSE06 on the channel's crystal (4 atoms): 11 s on 16 vCPUs (Intel Xeon).", "melt, quench and vibrations of the glass with PET-MAD, 6 runs (117 atoms): 1,139 to 1,204 s each on 4 vCPUs (Intel Xeon).", "r²SCAN relaxation of the glass in the DFT code, 6 runs (117 atoms): 172 to 680 s each on 16 vCPUs (AMD EPYC, Intel Xeon).", "levels of the glass in the DFT code, once with HSE06 and twice with dielectric-dependent PBE0, 6 runs (117 atoms): 210 to 465 s each on 16 vCPUs (AMD EPYC).", "melt and quench of the insulator on the channel with PET-MAD, 10 runs (307 atoms): 902 to 2,682 s each on 16 vCPUs (AMD EPYC, Intel Xeon).", "r²SCAN relaxation of the stack in the DFT code, 10 runs (397 atoms): 417 to 800 s each on 16 vCPUs (AMD EPYC, Intel Xeon)."]}